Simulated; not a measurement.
{"formula": "V2Si4O11", "space_group": "P-1", "property": "refractive index and optical absorption", "method": {"name": "r²SCAN+U by independent particles, moved to HSE06's gap, without excitons, local fields, phonons or spin–orbit coupling", "program": "dft", "known_error": "We have no test on magnets, and in our tests on 54 other crystals with direct gaps over 1.2 eV, it missed the refractive index measured below the gap by 3% on average."}, "notes": ["In a magnet one shift for all transitions is crude, and those within an ion's own shell, which colour many such crystals, are missing.", "The onsets share the error of HSE06's gap. In our tests on seven magnetic oxides of Ti or V, HSE06's gap was 0.9 to 2.2 eV wider than the measured one.", "Coordinates of k are in the reciprocal axes of the conventional cell.", "The remaining notes are on the crystal's structure and ground state.", "In our tests on oxides, the gap in r²SCAN with a U missed measured ones by 0.5 eV on average, and was about as often too wide as too narrow.", "r²SCAN+U can choose the wrong magnetic order, or give one to a crystal that really has none."], "caution": "Some of these results are doubtful; see the notes after them.", "structure": {"cell": {"a": 6.898, "b": 7.203, "c": 8.527, "alpha": 100.02, "beta": 102.67, "gamma": 102.69}, "sites": [["V", "2i", 0.136, 0.3758, 0.1141], ["V", "2i", 0.3656, 0.6223, 0.8873], ["Si", "2i", 0.01, 0.2116, 0.7246], ["Si", "2i", 0.2789, 0.6205, 0.4801], ["Si", "2i", 0.2723, 0.9832, 0.1073], ["Si", "2i", 0.4494, 0.2242, 0.7124], ["O", "2i", 0.073, 0.4147, 0.8741], ["O", "2i", 0.1398, 0.7713, 0.4405], ["O", "2i", 0.0883, 0.9652, 0.1978], ["O", "2i", 0.1959, 0.7972, 0.9474], ["O", "2i", 0.1736, 0.4215, 0.3369], ["O", "2i", 0.2071, 0.1626, 0.6811], ["O", "2i", 0.3003, 0.5878, 0.662], ["O", "2i", 0.3222, 0.2017, 0.0734], ["O", "2i", 0.4406, 0.581, 0.1299], ["O", "2i", 0.4999, 0.728, 0.453], ["O", "2i", 0.4732, 0.9565, 0.2311]], "relaxed_in": "r²SCAN+U (U = 1 eV on V)", "starting_structure": "a calculated one from the Alexandria database"}, "values": {"refractive_index_at_long_wavelengths": 1.73, "electronic_permittivity": 2.99, "refractive_index_at_589_nm": 1.75, "refractive_index_at_589_nm_by_polarisation": {"at 37° from b": 1.68, "at 31° from a": 1.75, "at 18° from c": 1.83}, "birefringence_at_long_wavelengths": 0.139, "birefringence_at_589_nm": 0.156, "abbe_number": 39, "onset_of_direct_absorption_at_1_per_μm_eV": 3.33, "onset_above_band_gap_eV": 0.01, "onset_of_direct_absorption_at_10_per_μm_eV": 5.33, "direct_absorption_at_589_nm_per_μm": 0, "efficiency_of_an_ideal_solar_cell_0.5_μm_thick_by_direct_absorption_percent": 0.9}, "ground_state": {"method": "r²SCAN+U", "program": "dft", "energy_above_hull_meV_per_atom": 89, "magnetic_order": "antiferromagnetic", "kind_of_order_is_decided_in_this_method": false}, "notes_on_the_results": {"notes": ["Every transition is moved up by 1.61 eV, which makes the least direct gap 3.33 eV, as in HSE06. That is also its band gap, to within 0.02 eV.", "The transition across r²SCAN+U's least direct gap, at the zone-boundary point k = (0.5, 0, 0), is forbidden or nearly so: its Kane energy 2|p|²/m is under 0.01 eV. No transition at that point up to 3.0 eV higher has a mean Kane energy of 1 eV.", "Some polarisation reaches 1 per μm at 3.33 eV, but from 3.54 to 4.02 eV none does, and only at 5.21 eV do they all. The first polarisation lies at 36° from a and the last at 16° from b, 78° apart. In between, the strongest absorption falls back to 0.00 per μm, at 3.67 eV.", "Up to 10 eV, the mean ε₂, smoothed, has peaks of 1.7 at 5.4 eV and 2.3 at 8.7 eV.", "A weaker band lies below the main absorption, and the onset at 1 per μm may be either's.", "The remaining notes are on the crystal's structure and ground state.", "The magnetic order is undecided, since the lowest states are too close to rank with confidence.", "The gap depends on the order: in r²SCAN+U and on the same k-points, another state, with a net moment of 4.0 μB per formula unit, has a gap that is 0.16 eV narrower."]}, "run_times": {"this_property": ["HSE06 single point with band energies (34 atoms, 18 k-points, bands at 7 k-points, spin-polarised): 2.7 min on 16 vCPUs (AMD EPYC).", "r²SCAN+U single point with independent-particle optics, 2 runs (34 atoms, 120 k-points, spin-polarised): 4.4 min (1 k-point for the optics, 66 empty bands) and 34 min (110 empty bands) on 16 vCPUs (AMD EPYC).", "Together these used 11 vCPU-hours."]}}